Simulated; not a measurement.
{"formula": "Sc2Si", "space_group": "Pnma", "property": "a calculation that gave no result", "of": {"calculation": "magnetocrystalline anisotropy", "settings": {"functional": "r2SCAN", "self-consistent": false}}, "method": {"name": "magnetocrystalline anisotropy, for the crystal as relaxed in r²SCAN", "program": "dft"}, "notes": ["The remaining notes are on the crystal's structure and ground state.", "r²SCAN can give a metal moments that are too large, or that the real one lacks, and can choose the wrong order."], "structure": {"cell": {"a": 7.121, "b": 4.092, "c": 8.423}, "sites": [["Sc", "4c", 0.0352, 0.25, 0.1685], ["Sc", "4c", 0.1395, 0.25, 0.5631], ["Si", "4c", 0.2481, 0.25, 0.8715]], "relaxed_in": "r²SCAN", "starting_structure": "a calculated one from the Open Quantum Materials Database"}, "ground_state": {"method": "r²SCAN", "program": "dft", "energy_above_hull_meV_per_atom": 58, "magnetic_order": "ferromagnetic"}, "notes_on_the_results": {"notes": ["The anisotropy is not settled, since the spins' response to spin–orbit coupling could not be solved."]}, "run_times": {"this_calculation": ["r²SCAN single point with force-theorem magnetic anisotropy, stopped by an error (12 atoms, 250 k-points, spin-polarised): 2.9 min on 16 vCPUs (AMD EPYC)."]}}